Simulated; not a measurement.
{"formula": "InP", "space_group": "F-43m", "property": "a dopant's or impurity's charge states, levels and formation energy", "of": {"defect": "interstitial Mg"}, "series": ["Guests between the atoms in InP (F-43m)", "Mg between the atoms in different crystals"], "results": {"r²SCAN+rVV10": {"method": {"name": "r²SCAN+rVV10 supercell at one k-point, searched from several starting structures in PBEsol, corrected for its size, and set against HSE06's band edges", "program": "VASP 6.6.1 for the supercells and the alignment of the band edges, and our DFT code for the host's permittivities, gap in HSE06 and competing phases, with our own scripts for the search, the relaxations and the size correction", "known_error": "As it's run here, against 10 measured levels of interstitials (all in Si or Ge), this method was 0.08 eV off on average, or 7% of the gap (18% at worst), where guessing mid-gap is 27% off. Any that it didn't find in the gap (2) count as at its edge. That passed our mark. The tests of the method as it's run here weren't blind: the calculation, and our rules for which values count, were refined after results on those cases had been seen, though nothing was fitted to them. Formation energies were checked only for 8 interstitial 3d metals in Si, and were 0.43 eV (16%) from measured ones on average, and mostly too low.", "formation_energies": "They are VASP's, and aren't shifted to our DFT code's, since no repeat in that code gave one. Only one of the host's elements is set by our DFT code's formation energy of the host. VASP's PAW files here are lighter, and on 247 binary compounds such files' formation energies differed from our DFT code's by 2% on average, but by up to 0.6 eV an ion in oxides."}, "values": {"stable_charges": null, "transition_levels": null, "formation_energy_with_fermi_level_at_valence_band_top_eV": null, "formation_energy_with_fermi_level_in_mid_gap_eV": null}}, "HSE06": {"method": {"name": "HSE06 supercell at one k-point, with the atoms relaxed from where r²SCAN+rVV10 left them after a search in PBEsol, and corrected for its size", "program": "Our DFT code, after the semilocal runs in VASP 6.6.1, with our own scripts for the search, the relaxations and the size correction", "known_error": "As it's run here, against 9 measured levels of interstitials (all in Si or Ge), this method was 0.13 eV off on average, or 12% of the gap (28% at worst), where guessing mid-gap is 26% off. Any that it didn't find in the gap (2) count as at its edge. That missed our pass mark, since it lacked over a fifth of the levels. It gave no value for 1 more. The tests of the method as it's run here weren't blind: the calculation, and our rules for which values count, were refined after results on those cases had been seen, though nothing was fitted to them."}, "values": {"stable_charges": null, "transition_levels": null}}, "DD-RSH-CAM": {"method": {"name": "DD-RSH-CAM supercell at one k-point, with the atoms relaxed from where r²SCAN+rVV10 left them after a search in PBEsol, and corrected for its size", "program": "Our DFT code, after the semilocal runs in VASP 6.6.1, with our own scripts for the search, the relaxations and the size correction", "known_error": "As it's run here, against 9 measured levels of interstitials (all in Si or Ge), this method was 0.23 eV off on average, or 20% of the gap (54% at worst), and mostly too high, where guessing mid-gap is 26% off. Any that it didn't find in the gap (2) count as at its edge. That missed our pass mark, since it lacked over a fifth of the levels. It gave no value for 1 more. The tests of the method as it's run here weren't blind: the calculation, and our rules for which values count, were refined after results on those cases had been seen, though nothing was fitted to them."}, "values": {"stable_charges": null, "transition_levels": null}}}, "agreement": "No functional gave this defect settled charges or levels, so there are none to compare.", "explaining_quantities": {"about": "These are for the first supercell, and the charges that came out stable, except those whose energy is only an estimate. Each functional relaxes from the last one's structure, and stops once it's predicted to gain under 8 meV more (16 in r²SCAN, after its first step), so distances may be a few hundredths of an Å off its own minimum, or still the last one's. One k-point can split bonds that should be equal, by as much as 6% for a soft centre in a narrow gap, and so a splitting of that size doesn't show a real distortion. A guest's move off its site may be false too. Orbitals are Kohn–Sham ones at the supercell's one k-point, which misses the band edges, and count from that functional's own valence-band top with no correction for the cell's charge, so they aren't transition levels. The nearest atoms needn't all be bonded.", "host_band_edges_on_r²SCAN+rVV10's_structure_with_the_mean_potentials_aligned": {"r²SCAN+rVV10": {"valence_band_top_eV": 0.0, "conduction_band_bottom_eV": 1.06}, "HSE06": {"valence_band_top_eV": -0.24, "conduction_band_bottom_eV": 1.18}}, "r²SCAN+rVV10": {"moments_and_shares": "within VASP's atomic spheres", "by_charge": {"+2": {"is_settled": false, "no_atom_moved_in_this_functional": true, "nearest_atoms_Å": {"P": [2.53, 2.53, 2.55, 2.55], "In": [3.08, 3.08, 3.08, 3.08, 3.08, 3.09]}, "largest_move_of_a_host_atom_Å": 0.15, "the_cell's_moment_μB": 0, "highest_filled_orbital": {"eV": -0.18, "percent_on_the_guest": 0}, "lowest_empty_orbital": {"eV": 1.82, "percent_on_the_guest": 9}}}}, "HSE06": {"moments_and_shares": "Hirshfeld's and Voronoi's, in our DFT code", "by_charge": {"+2": {"is_settled": false, "no_atom_moved_in_this_functional": true, "nearest_atoms_Å": {"P": [2.53, 2.53, 2.55, 2.55], "In": [3.08, 3.08, 3.08, 3.08, 3.08, 3.09]}, "largest_move_of_a_host_atom_Å": 0.15, "the_cell's_moment_μB": 0, "highest_filled_orbital": {"eV": -0.24, "percent_on_the_guest": 0}, "lowest_empty_orbital": {"eV": 2.24, "percent_on_the_guest": 14}}}}, "DD-RSH-CAM": {"moments_and_shares": "Hirshfeld's and Voronoi's, in our DFT code", "by_charge": {"+2": {"is_settled": false, "no_atom_moved_in_this_functional": true, "nearest_atoms_Å": {"P": [2.53, 2.53, 2.55, 2.55], "In": [3.08, 3.08, 3.08, 3.08, 3.08, 3.09]}, "largest_move_of_a_host_atom_Å": 0.15, "the_cell's_moment_μB": 0, "highest_filled_orbital": {"eV": -0.23, "percent_on_the_guest": 0}, "lowest_empty_orbital": {"eV": 2.32, "percent_on_the_guest": 14}}}}}, "structure": {"host": {"relaxed_in": "r²SCAN+rVV10", "relaxed_by": "our DFT code", "cell": {"a": 5.886}, "sites": [["In", "4a", 0, 0, 0], ["P", "4c", 0.25, 0.25, 0.25]], "starting_structure": "a measured one from the Crystallography Open Database"}, "defect_in_r²SCAN+rVV10": {"supercell_vectors_Å": [[-8.829, 0.0, 8.829], [0.0, 8.829, 8.829], [-8.829, 8.829, 0.0]], "the_16_nearest_atoms_from_the_guest_by_charge_Å": {"+2, not settled": [["P", 1.47, 1.45, -1.47], ["P", -1.47, 1.45, 1.47], ["P", -1.46, -1.48, -1.47], ["P", 1.47, -1.49, 1.47], ["In", -0.01, 3.08, -0.01], ["In", -3.08, 0.0, -0.01], ["In", 3.08, 0.0, 0.0], ["In", 0.0, 0.0, 3.08], ["In", -0.01, 0.0, -3.08], ["In", 0.0, -3.09, 0.0], ["P", 1.5, 4.42, 1.49], ["P", -1.51, 4.42, -1.5], ["P", -4.43, -1.5, 1.48], ["P", -1.49, -1.51, 4.43], ["P", 4.43, -1.5, -1.49], ["P", 1.5, 1.48, 4.44]]}}}, "notes": {"on all the methods": ["Charges from +2 to 0 were calculated, in a supercell of 54 atoms whose images lie 12.5 Å apart. There, at one mean-value k-point, away from Γ, VASP relaxed eight defect structures with PBEsol, and then, with r²SCAN+rVV10, the best at each charge that the defect held. A relaxation stops, often at its first step in the second functional, once it is predicted to gain under 4 meV more in the first or 8 meV in the second (16 after its first step), and that gain is counted. One that runs out of steps may have up to 50 meV left. The size correction (after Kumagai and Oba) uses a static permittivity of 12.5.", "At a charge of +2, it has 4 P at 2.54 Å and 5 In at 3.08 Å.", "At a charge of 0 at least one starting structure didn't settle, or moved atoms too far out for this cell, and is left out.", "Only its likeliest places were calculated, so a lower one may have been missed.", "A guest that takes a host atom's site, and leaves that atom between the others, can count as this defect too, but the search often misses such forms. The values aren't compared with those of the two as separate defects, which may cost less.", "Only the nearest neighbours are listed, so longer bonds may be left out.", "Every value leaves out spin–orbit coupling, which in r²SCAN+rVV10 narrows the host's gap by 0.03 eV (3%).", "The host was relaxed with its symmetry kept. On a coarser k-mesh that both codes took, VASP's gap with the supercell's PAW files differs from our DFT code's in HSE06 by −0.004 eV (−0.2%), and in DD-RSH-CAM by −0.016 eV (−1.1%).", "DD-RSH-CAM's share of exact exchange comes from the electronic permittivity in r²SCAN, and wasn't made self-consistent. Fitted to the screening in the random-phase approximation on r²SCAN's bands, its inverse range is 1.20 Å⁻¹.", "The search can miss a lower structure. In the quickest 59 settled defects of a random sample, twelve further random starting structures at each charge that they held lowered the least energy at some Fermi level by over 0.1 eV in 8, in r²SCAN's first supercell, and by up to 1.3 eV (26% of that gap). This record's search had no such random structures.", "These energies are the first supercell's alone, at one k-point. ", "To scale any error here, 0.1 eV is 7.1% of this crystal's gap in HSE06. The tests and other runs of ours that the methods' notes cite mostly used earlier builds of the programs."], "on r²SCAN+rVV10": ["The band edges are HSE06's, by our DFT code, 1.4 eV apart, with the top placed by VASP. Aligned by the mean electrostatic potential, HSE06's valence-band top lies 0.24 eV below r²SCAN+rVV10's, and its conduction-band bottom 0.12 eV above r²SCAN+rVV10's, whose gap is 1.06 eV with the supercell's settings. Unless it is said below, a deep level stays put while those edges move, so its depth changes by that edge's shift.", "The defect's levels aren't settled, since at a charge of 0 a rearrangement reached the far half of the cell. Started from the same rearrangement, the perfect supercell gains nothing that matters in PBEsol, so the rearrangement is the defect's own, and reaches too far for this cell.", "The study goes on without counting those runs of the defect, so none of the numbers below is settled. That leaves no calculated state at a charge of 0, though one there may be stable. It may lie far lower, so any formation energy below may be far too high, and any charge beyond those that were calculated is a guess. As the Fermi level rises through the gap, the defect's charge goes from +2 to +1, then 0. (+2/+1) is shallow: no deeper state of its electron was found, and a hydrogen-like model with a calculated band mass of 0.097 free-electron masses binds it by roughly 0.034 eV. (+1/0) isn't settled: at a charge of 0, a state that holds its electron may be missing. It isn't known whether the defect can turn negative.", "Formation energy, not settled: 1.05 eV with the Fermi level in mid-gap (−0.36 eV at the valence-band top and 2.43 eV or less at the conduction-band bottom), under the conditions of growth that favour the defect most, with a chemical potential, counted from the element at 0 K, of −0.88 eV for Mg, in equilibrium with elemental In and solid Mg₃P₂ from the Materials Project. Where the energy is below zero, the defect would form until it had moved the Fermi level.", "These further numbers aren't settled. A state at a charge of 0 isn't counted, since a rearrangement reached the far half of the cell. If it is counted, then by r²SCAN+rVV10's own states, at +2 and 0, the uncounted state at a charge of 0 misses being stable by 1.39 eV.", "The chemical potentials rest on energies at 0 K in r²SCAN+rVV10, by our DFT code, of the elements, the host and any competing phases, each relaxed within its symmetry and searched for lower magnetic states in small cells. Those phases were picked from lists of known and predicted crystals by earlier calculations and learned potentials' estimates, so one may have been missed. Unmeasured cells that seem to be only the host with a little of the guest weren't counted."], "on HSE06": ["The defect's levels aren't settled, since at a charge of 0 a rearrangement reached the far half of the cell. Started from the same rearrangement, the perfect supercell gains nothing that matters in PBEsol, so the rearrangement is the defect's own, and reaches too far for this cell. The study goes on without counting those runs of the defect, so none of the numbers below is settled. That leaves no calculated state at a charge of 0, though one there may be stable. It may lie far lower, so any formation energy below may be far too high, and any charge beyond those that were calculated is a guess.", "Our DFT code then relaxed the perfect cell and three of the defect's structures in HSE06, on the same lattice but without dispersion forces. The perfect cell's atoms hardly moved. The valence-band top is the perfect cell's highest level, moved by HSE06's step from its k-point to the true top, and the gap of 1.4 eV is HSE06's by our DFT code.", "At each structure's end our DFT code searched for a lower electronic state, with the net spin free. The atoms were held in that search, so it can miss a state that is lower only once they have moved. For the states that count it found none more than 0.03 eV lower.", "As the Fermi level rises through the gap, the defect's charge goes from +2 to +1, then 0. (+2/+1) is shallow: no deeper state of its electron was found, and a hydrogen-like model with a calculated band mass of 0.097 free-electron masses binds it by roughly 0.034 eV. (+1/0) isn't settled: at a charge of 0, a state that holds its electron may be missing. It isn't known whether the defect can turn negative.", "Counting from the valence-band top, the study from r²SCAN+rVV10's energies, in the same gap, has (+2/+1) shallow, about 0.034 eV from the conduction-band bottom by a hydrogen-like model; (+1/0) not settled.", "The defect's own relaxation in HSE06 gained 0.00 eV at +2 and 0.00 eV at +1.", "These further numbers aren't settled. A state at a charge of 0 isn't counted, since a rearrangement reached the far half of the cell before the hybrid's own relaxation. If it is counted, then by HSE06's own states, at +2, +1 and 0, (+1/0) lies 1.20 eV inside the conduction band, and the uncounted state at a charge of 0 misses being stable by 1.55 eV. The energy of so spread an electron depends on the cell. At its one k-point, the perfect crystal's lowest empty level lies 1.16 eV above the conduction-band bottom, and the electron gains up to 0.10 eV by exchange with itself."], "on DD-RSH-CAM": ["The defect's levels aren't settled, since at a charge of 0 a rearrangement reached the far half of the cell. Started from the same rearrangement, the perfect supercell gains nothing that matters in PBEsol, so the rearrangement is the defect's own, and reaches too far for this cell. The study goes on without counting those runs of the defect, so none of the numbers below is settled. That leaves no calculated state at a charge of 0, though one there may be stable. It may lie far lower, so any formation energy below may be far too high, and any charge beyond those that were calculated is a guess.", "Our DFT code then relaxed the perfect cell and three of the defect's structures in DD-RSH-CAM, on the same lattice but without dispersion forces. The perfect cell's atoms hardly moved. The valence-band top is the perfect cell's highest level, moved by DD-RSH-CAM's step from its k-point to the true top, and the gap of 1.5 eV is DD-RSH-CAM's by our DFT code. DD-RSH-CAM's share of exact exchange falls from 100% at short range to 10% at long range, which is the inverse of the crystal's electronic permittivity, and is half way between at 0.4 Å.", "At each structure's end our DFT code searched for a lower electronic state, with the net spin free. The atoms were held in that search, so it can miss a state that is lower only once they have moved. For the states that count it found none more than 0.03 eV lower.", "As the Fermi level rises through the gap, the defect's charge goes from +2 to +1, then 0. (+2/+1) is shallow: no deeper state of its electron was found, and a hydrogen-like model with a calculated band mass of 0.097 free-electron masses binds it by roughly 0.034 eV. (+1/0) isn't settled: at a charge of 0, a state that holds its electron may be missing. It isn't known whether the defect can turn negative.", "Counting from the valence-band top, the study from r²SCAN+rVV10's energies, in HSE06's gap of 1.4 eV, has (+2/+1) shallow, about 0.034 eV from the conduction-band bottom by a hydrogen-like model; (+1/0) not settled.", "The defect's own relaxation in DD-RSH-CAM gained 0.00 eV at +2 and 0.00 eV at +1.", "These further numbers aren't settled. A state at a charge of 0 isn't counted, since a rearrangement reached the far half of the cell before the hybrid's own relaxation. If it is counted, then by DD-RSH-CAM's own states, at +2, +1 and 0, (+1/0) lies 1.17 eV inside the conduction band, and the uncounted state at a charge of 0 misses being stable by 1.50 eV. The energy of so spread an electron depends on the cell. At its one k-point, the perfect crystal's lowest empty level lies 1.21 eV above the conduction-band bottom, and the electron gains up to 0.17 eV by exchange with itself."]}, "run_times": ["HSE06 single point, with a search for lower states, in our DFT code (54 atoms): 12 s on one H200.", "HSE06 relaxation, with a search for lower states, in our DFT code, 4 runs (54 to 55 atoms): 12 to 33 s each on one H200.", "HSE06 band edges of the host in our DFT code (2 atoms): 5 s on 16 vCPUs (AMD EPYC).", "DD-RSH-CAM single point, with a search for lower states, in our DFT code (54 atoms): 19 s on one H200.", "DD-RSH-CAM relaxation, with a search for lower states, in our DFT code, 4 runs (54 to 55 atoms): 14 to 31 s each on one H200.", "DD-RSH-CAM band edges of the host in our DFT code (2 atoms): 6 s on 16 vCPUs (AMD EPYC)."]}